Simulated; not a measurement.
{"formula": "Li4GeS4", "space_group": "Pnma", "property": "the band gap as a Kohn–Sham gap plus an explicit derivative discontinuity", "method": {"name": "the GLLB-SC potential, starting from the crystal as relaxed in r²SCAN", "program": "GPAW 26.7.0", "run_in": "GLLB-SC", "in_general": "Kuisma and colleagues' potential (2010) models exact exchange, and jumps when an electron is added. It runs self-consistently on the ground state's structure, in any antiferromagnetic order, without spin–orbit coupling. Against measured gaps (Tran and Blaha's list, 2017), at measured cells, ours err by 0.35 eV without bias for 29 common s–p semiconductors. They average 0.8 eV too high for 19 wide-gap insulators, and 0.9 too low for four copper(I) compounds. GPAW gives the levels and the discontinuity, and our own scripts find the band edges. Any check in JDFTx uses pseudopotentials from an atomic solver of our own, since it can't read GPAW's files."}, "structure": {"cell": {"a": 14.056, "b": 7.744, "c": 6.172}, "sites": [["Li", "4a", 0, 0, 0], ["Li", "4c", 0.0874, 0.25, 0.3724], ["Li", "8d", 0.1778, 0.5012, 0.8135], ["Ge", "4c", 0.4112, 0.25, 0.851], ["S", "4c", 0.0621, 0.25, 0.7684], ["S", "4c", 0.414, 0.25, 0.2091], ["S", "8d", 0.1563, 0.5141, 0.2186]], "relaxed_in": "r²SCAN", "starting_structure": "a measured one from the Crystallography Open Database"}, "values": {"band_gap_in_GLLB-SC_in_eV": 4.39, "excess_of_the_least_direct_gap_over_the_band_gap_in_GLLB-SC_in_eV": 0.08}, "notes_on_the_results": {"notes": ["Band gap in GLLB-SC, by GPAW, on the structure that r²SCAN gave: 4.39 eV, indirect, from Γ to a point near k = (0, 0, 0.33). The least direct gap is 4.48 eV, at Γ. Here k is in the reciprocal axes of the conventional cell.", "The Kohn–Sham levels lie 3.07 eV apart, and the derivative discontinuity raises the empty ones by 1.33 eV.", "Band gap in r²SCAN itself, by our DFT code in the ground state: 2.97 eV, indirect, from Γ to a point near k = (0, 0, 0.33)."]}, "run_times": {"this_calculation": ["GPAW, GLLB-SC ground state and band-edge search (36 atoms, 18 k-points): 16 min on 16 vCPUs (Intel Xeon)."]}}